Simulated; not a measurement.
{"step": "OC(O)CC(O)CF2O* → CF2C(O)CC(O)O* + O*", "face": "Cu(111)", "about": "Part of a network of reactions for the thermal atomic layer deposition of Cu on itself. The slab was cut from the crystal at rev-vdW-DF2's lattice (a = 3.608 Å), and is 6.2 Å thick, with its lowest 50% of atoms held. In rev-vdW-DF2's tests of this slab with Cl, CO and an adatom, a finer k-mesh than the energies' moved an energy of adsorption by up to 0.02 eV (1.4%), a wider cell (where the site was the same) by 0.03 eV (2.2%), and more held layers by 0.04 eV (3.0%), where the percentages are of those energies' mean size.", "method": "Plane-wave PAW DFT in our DFT code. rev-vdW-DF2 made the structures and vibrations, from starts that learned potentials proposed, and r²SCAN+rVV10, optB88-vdW and RPBE are single points on those structures. optB88-vdW is close kin to rev-vdW-DF2, so their agreement shows little, and RPBE has no dispersion, so it binds large fragments too weakly. A star marks what is adsorbed. Each fragment is alone in its cell on a clean face, where a film that grows is crowded and rough. Energies are electronic, with no zero-point energy unless they say so. The slab is Cu100, with its lowest 50 atoms held, in a cell of 1.41 nm² by 25 Å, with a dipole correction. Its k-mesh is 2×2 shifted for structures and 3×3 shifted for energies, which are extrapolated from a Gaussian smearing of 0.2 eV. Each energy had a search for lower electronic states. rev-vdW-DF2's also tested for a magnet, and the other methods have spin only where it found one. Wavenumbers are with the slab held still, so by the reduced mass the stretch of a bond to one of its atoms is too low, by up to about half where that atom is much the lighter. Reactants and products are each at their lowest found, and apart, from runs that aren't among those timed here. Atoms count as bonded within 1.22 times the sum of their covalent radii plus 0.1 Å, and hollows of different stacking aren't told apart.", "search": "The learned potential PET-MAD began 18 scans and 40 guesses with the bonds half made, and refined the lowest, which it also tried at 24 other places. Another learned potential climbed from 32 copies of the lowest tops. DFT tried 4 of the lowest paths, and a lower one may exist. Moves between sites and conformers are taken to be faster than the step. One calculator jumped between all these structures, which is the likely cause of any warning on its trajectory's energy.", "known_errors": ["Against 15 barriers of small molecules on Ru, Rh, Ir and NiAl, derived from measurements (three are those of functionals that match molecular beams, one of them RPBE), the mean absolute error was 0.41 eV (46% of the mean size) in rev-vdW-DF2, 0.50 (55%) in r²SCAN+rVV10, 0.35 (39%) in optB88-vdW and 0.16 (18%) in RPBE. On average rev-vdW-DF2 put the 7 from the gas 0.56 eV (77%) too low, the 5 splittings on the surface 0.29 eV (31%) too low and the 3 recombinations 0.28 eV (22%) too high. In rev-vdW-DF2, 29 differences between them of over 0.2 eV (0.87 on average) were 58% off, and 86% had the right sign. So rev-vdW-DF2 missed our pass mark (0.2 eV and 25%, with differences under 50% off and 85% right in sign). RPBE met it. Trends between faces are barely tested. No measured case had a halogen, a precursor or a large ligand, or was on Mo or a silicide.", "A random 162 steps were searched again on PET-MAD alone, about three times as hard and from another seed. In rev-vdW-DF2 its top was over 0.1 eV lower (about 14% of a typical barrier) in 24, and that much higher in 11. Only 10 of the lower ones were converged saddles that lead to the products, and those were at most 0.5 eV lower.", "As a test of the program alone, VASP made r²SCAN+rVV10 single points on the same structures for 1099 steps of smaller fragments without spin. Its barriers differed from our DFT code's by a mean 0.004 eV (0.6% of their mean size), and by at most 0.03."], "outcome": "The top is a saddle that was converged on DFT's forces, with a negative curvature along its mode. DFT relaxations from its two sides gave the structures before and after it. Those could stop at 0.05 eV/Å, so either may be a shelf and no true minimum.", "top_above_the_reactants_eV": {"rev-vdW-DF2": 1.34, "r²SCAN+rVV10": 1.47, "optB88-vdW": 1.3, "RPBE": 1.3, "range": "0.17 eV, 13% of their mean size (0.17 eV without RPBE)"}, "reaction_energy_eV": {"rev-vdW-DF2": 1.15, "r²SCAN+rVV10": 1.24, "optB88-vdW": 1.13, "RPBE": 0.99, "range": "0.25 eV, 22% of their mean size (0.11 eV without RPBE)", "signs": "agree"}, "rates": {"about": "By transition-state theory, at kT/h over the highest in free energy of the top and the two sides, with no tunnelling, diffusion or count of equivalent paths. Where two fragments meet, a constant is per site, and is to be multiplied by both coverages. The adsorbate's atoms vibrate harmonically on a rigid slab, with imaginary modes and those under 50 cm⁻¹ raised to that, which understates the entropy of what is loosely bound.", "°C": [200, 300, 400], "forward": {"rev-vdW-DF2_zero_point_change_to_the_top_eV": -0.03, "rev-vdW-DF2_prefactor_over_the_top_at_300_°C_per_s": "6.4e+12", "log10_rate_constant_per_s": {"rev-vdW-DF2": [-1.2, 1.3, 3.1], "r²SCAN+rVV10": [-2.6, 0.1, 2.1], "optB88-vdW": [-0.7, 1.7, 3.4], "RPBE": [-0.7, 1.7, 3.4], "range": [1.9, 1.6, 1.3], "range_without_RPBE": [1.9, 1.6, 1.3]}}, "backward": {"rev-vdW-DF2_zero_point_change_to_the_top_eV": -0.01, "rev-vdW-DF2_prefactor_over_the_top_at_300_°C_per_s": "1.8e+12", "log10_rate_constant_per_s": {"rev-vdW-DF2": [10.3, 10.7, 10.9], "r²SCAN+rVV10": [9.8, 10.3, 10.6], "optB88-vdW": [10.6, 10.9, 11.1], "RPBE": [9.1, 9.7, 10.1], "range": [1.5, 1.2, 1.0], "range_without_RPBE": [0.8, 0.6, 0.5]}}}, "in_rev-vdW-DF2": {"apart": {"OC(O)CC(O)CF2O*": "O to 2 Cu (×3); C to 2 Cu; C to 1 Cu", "O*": "O to 3 Cu", "CF2C(O)CC(O)O*": "O to 2 Cu (×2); C to 2 Cu"}, "along_the_path": {"before": {"eV_against_the_top_on_the_structures_mesh": -1.31, "parting_C7–O8_Å": 1.36, "bonded": "O to 2 Cu (×3); C to 2 Cu; C to 1 Cu"}, "top": {"eV_against_the_top_on_the_structures_mesh": 0.0, "parting_C7–O8_Å": 2.36, "bonded": "O to 2 Cu (×2); C to 2 Cu; O to 3 Cu"}, "after": {"eV_against_the_top_on_the_structures_mesh": -0.04, "parting_C7–O8_Å": 3.07, "bonded": "O to 2 Cu (×2); C to 2 Cu; O to 3 Cu"}}, "at_the_top": {"bonds_to_the_slab_Å": {"O1–Cu(s)": [2.01, 2.07], "C4–Cu(s)": [1.94, 2.31], "O6–Cu(s)": [2.02, 2.15], "O8–Cu(s)": [1.87, 1.89, 2.03]}, "own_bonds_Å": {"O1–C2": 1.36, "C2–O3": 1.22, "C2–C4": 1.49, "C4–C5": 1.41, "C5–O6": 1.35, "C5–C7": 1.41, "C7–F9": 1.3, "C7–F10": 1.3}, "bader_charge_e": -2.17, "bader_charges_e": {"O1": -1.08, "C2": 1.53, "O3": -1.08, "C4": -0.29, "C5": 0.67, "O6": -1.08, "C7": 1.36, "O8": -0.95, "F9": -0.61, "F10": -0.62}, "work_function_eV": {"clean": 5.04, "with_it": 5.53}, "d_band_centre_of_the_bonded_atoms_when_clean_eV": -2.45, "largest_move_of_a_slab_atom_Å": 0.17, "wavenumbers_cm-1": "93i 62 72 120 140 150 185 209 218 232 269 278 318 416 420 452 476 541 595 628 656 721 814 923 1046 1130 1310 1348 1410 1648", "structure_Å": "O1 0.00 0.00 1.64; C2 -0.83 -0.76 2.40; O3 -1.09 -0.48 3.56; C4 -1.49 -1.87 1.67; C5 -1.65 -3.18 2.18; O6 -2.50 -4.07 1.65; C7 -0.70 -3.72 3.07; O8 0.67 -4.10 1.19; F9 0.18 -3.03 3.74; F10 -0.75 -4.96 3.47; Cu(s) 0.62 -1.01 0.01; Cu(s) -0.75 1.16 0.10; Cu(s) -0.65 -3.18 -0.03; Cu(s) -2.16 -1.13 0.01; Cu(s) -3.43 -3.31 0.02; Cu(s) -2.04 -5.50 0.09; Cu(s) 0.55 -5.59 0.06; Cu(s) 1.94 -3.23 0.10"}}, "notes": ["Whatever has over nine atoms other than H is in a wider cell than the rest. Each energy is taken against its own cell's clean slab."], "run_times": ["a search for a fragment's poses with the learned potential PET-MAD (110 atoms): 1,164 s on 16 vCPUs (AMD EPYC).", "a search for a step's saddles with the learned potential PET-MAD (110 atoms): 1,146 s on 16 vCPUs (Intel Xeon).", "rev-vdW-DF2 search for a saddle and its ends in our DFT code, with the learned potential PET-MAD choosing the steps, 2 runs (110 atoms): 1,074 to 1,694 s each on 16 vCPUs (AMD EPYC, Intel Xeon).", "rev-vdW-DF2 relaxation of a slab in our DFT code (100 atoms): 52 s on 16 vCPUs (AMD EPYC).", "rev-vdW-DF2 single point on a slab in our DFT code, with a search for lower electronic states, 3 runs (100 to 110 atoms): 39 to 1,223 s each on 16 vCPUs (AMD EPYC, Intel Xeon).", "r²SCAN+rVV10 single point on a slab in our DFT code, with a search for lower electronic states, 2 runs (100 to 110 atoms): 264 to 612 s each on 16 vCPUs (AMD EPYC).", "optB88-vdW single point on a slab in our DFT code, with a search for lower electronic states, 2 runs (100 to 110 atoms): 153 to 194 s each on 16 vCPUs (AMD EPYC, Intel Xeon).", "RPBE single point on a slab in our DFT code, with a search for lower electronic states, 2 runs (100 to 110 atoms): 101 to 118 s each on 16 vCPUs (AMD EPYC, Intel Xeon).", "searches for saddles and their ends with a learned potential, and not DFT (110 atoms): 16 s on one shared H100.", "rev-vdW-DF2 force constants of an adsorbate by finite differences in our DFT code, 2 runs (110 atoms): 1,323 to 3,804 s each on 16 vCPUs (AMD EPYC, Intel Xeon)."]}